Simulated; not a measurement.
{"formula": "Sc3Ir", "space_group": "Immm", "property": "relaxed structure and formation energy", "method": {"name": "r²SCAN", "program": "dft", "known_error": "On alloys and other crystals with few anions or none in our tests, it missed measured formation enthalpies by 0.05 eV per atom and volumes by 1.5% on average. Its competing phases and elements may have used any of our builds. Put on one zero, their energies agreed within 0.13 meV per atom in nine of ten, but about one magnetic run in fifty ended in another state."}, "notes": ["A learned potential took the relaxation's first steps, and DFT finished it. No distortion of lower symmetry was looked for, except any that an order of spins or orbitals brings, so the crystal may be unstable against one.", "The values with spin–orbit coupling rest on a further run, with no atom moved. All the others leave it out.", "The hull is built from a list of measured and predicted phases of these elements, in the same method. Most of those were relaxed by a learned potential and then loosely by DFT, which in a few left the potential's cell as it was.", "In our tests the cohesive energies of 22 transition metals missed by 0.4 eV per atom on average, and a compound carries its elements' errors in proportion.", "The states at the Fermi level are averaged over about 0.1 eV.", "A label such as Sc1 counts that element's sites, in the structure's order.", "The formation energy is relative to hcp Sc (ferromagnetic in r²SCAN, unlike the real metal; the moments lower that metal by about 40 meV per Sc atom) and fcc Ir."], "structure": {"cell": {"a": 3.391, "b": 4.816, "c": 9.954}, "sites": [["Sc", "2a", 0, 0, 0], ["Sc", "4j", 0.5, 0, 0.2942], ["Ir", "2c", 0.5, 0.5, 0]], "relaxed_in": "r²SCAN", "before_relaxation": {"source": "a calculated one from the Alexandria database", "space_group": "Immm", "cell": {"a": 3.422, "b": 4.797, "c": 9.931}, "sites": [["Sc", "2a", 0, 0, 0], ["Sc", "4j", 0.5, 0, 0.2927], ["Ir", "2c", 0.5, 0.5, 0]]}}, "values": {"formation_energy_eV_per_atom": -0.606, "energy_above_hull_meV_per_atom": 94, "cohesive_energy_eV_per_atom": 5.41, "band_gap_eV": 0.0, "states_at_fermi_level_per_eV_per_atom": 0.84, "unenhanced_sommerfeld_coefficient_mJ_per_K2_per_mol_of_atoms": 1.99, "density_g_per_cm3": 6.68, "volume_Å3_per_atom": 20.32, "magnetic_order": "none", "formation_energy_with_spin_orbit_eV_per_atom": -0.598, "band_gap_with_spin_orbit_eV": 0.0, "states_at_fermi_level_with_spin_orbit_per_eV_per_atom": 0.84, "dimensions_of_bonding": 3, "is_polar": false, "nearest_neighbours_Å": {"Sc–Ir": 2.66}, "neighbours": {"Sc1": "4 Ir at 2.94 Å and 10 Sc (4 at 3.16, 4 at 3.38 and 2 at 3.39 Å)", "Sc2": "2 Ir at 2.66 Å (79° apart) and 10 Sc at 3.07 to 3.39 Å", "Ir": "8 Sc (4 at 2.66 and 4 at 2.94 Å) [cube]"}, "shortest_distances_of_other_pairs_Å": {"Ir–Ir": 3.39}, "lowest_mixture_of_other_formulas": [{"formula": "Sc11Ir4", "space_group": "Fm-3m", "share_of_atoms": 0.938, "formation_energy_eV_per_atom": -0.746, "structure_is_from": "the Materials Project"}, {"formula": "Sc", "share_of_atoms": 0.062}], "energy_above_that_mixture_meV_per_atom": 94}, "notes_on_the_results": {"notes": ["Another structure of this formula, one built by analogy with a form of Lu₃Ir, in space group Pnma, lies 58 meV per atom below the crystal. That structure has a formation energy of −0.664 eV per atom and 21.4 Å³ per atom, and is listed with 16 atoms in its primitive cell. On its own mesh of k-points, that structure's gap is zero in r²SCAN.", "No lower state came from starting with parallel or opposed spins."]}, "run_times": {"relaxation_and_ground_state": ["The learned potential PET-MAD, first guess at the structure, which DFT may not use (4 atoms): 11 s on 4 vCPUs (Intel Xeon).", "r²SCAN single point, 16 runs: from 7 s (4 atoms, 432 k-points, light settings) to 21 s (8 atoms, 216 k-points, spin-polarised, light settings) on 4 vCPUs (Intel Xeon), summing to 3.7 min.", "r²SCAN single point (8 atoms, 240 k-points, spin-polarised, light settings): 10 s on 16 vCPUs (Intel Xeon).", "r²SCAN relaxation (4 atoms, 480 k-points, 5 steps): 15 s on 4 vCPUs (Intel Xeon).", "r²SCAN relaxation (4 atoms, 2,560 k-points, 6 steps): 26 s on 16 vCPUs (Intel Xeon).", "r²SCAN single point with band energies (4 atoms, 540 k-points, bands at 408 k-points): 20 s on 4 vCPUs (Intel Xeon).", "r²SCAN single point with density of states (4 atoms, 2,000 k-points): 31 s on 4 vCPUs (Intel Xeon).", "r²SCAN+SOC single point with density of states (4 atoms, 2,000 k-points): 36 s on 16 vCPUs (Intel Xeon).", "Together these used 39 vCPU-minutes."]}}